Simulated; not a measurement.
{"material": "ScGa on GaN(000-1)", "family": "contacts to nitride semiconductors", "design": {"semiconductor": "GaN", "face": "(000-1)", "contact": "ScGa"}, "name": "ScGa on GaN(000-1)", "semiconductor": "GaN", "semiconductor_face": "(000-1)", "contact": "ScGa", "contact_structure": "relaxed from COD 2310243", "contact_space_group": "Cmcm", "spin": "none, so any magnetic order is left out", "terminating_element": null, "segregated_element": null, "method": "Periodic cells of alternating semiconductor and contact, each with two interfaces and its own orientation of the contact, which takes the strain. The learned potential PET-MAD chose each cell's endings and arrangement. Our DFT code then relaxed all but the semiconductor's middle in r²SCAN (PAW, 480 eV). A barrier joins r²SCAN's Fermi level to the bulk's HSE06 band edges through the electrostatic potential in that middle, with spin–orbit coupling in the valence edge. It is the named face's, and the interface energy is the mean of that face's and the opposite one's. The interface energy is against the bulk semiconductor and the strained contact, whose strain energy is the learned potential's, at the chemical potentials given, which are in the middle of any range that is left free, and against the pure element for any added atoms. That with no reservoir has each cell at the potentials that favour it least, of those that the two crystals allow. A relaxation has settled once its forces are under 0.12 eV/Å and the next step promises under 0.03 eV, or once they are under 0.35 eV/Å and two steps have gained under 0.03 eV.", "check_against_measurements": {"summary": "This method failed its comparison with measurements on such contacts. Against published electron barriers of 13 contacts on GaN and AlN, it was 1.16 eV off (root mean square), though studies of n-type and p-type layers differ by more than that among themselves. Within one study, the difference between two contacts was 1.00 eV off, which is worse than the 0.42 eV of predicting none. AlGaN₂, BN, most compounds and interface energies are unchecked. That comparison came before the search was made to favour stoichiometric faces, and a rerun of most of its cases was still worse than predicting none. The calculated gaps of GaN and AlN are 3.15 and 5.61 eV, against a measured 3.43 (Liu et al., MRS Proceedings) and 6.02 (Physical Review B 82, 075208, 2010). So these values are this method's, and aren't known to be a real contact's.", "properties": {}}, "notes": ["on this polar face the barrier is rough, as the potential's slope in the semiconductor's middle is followed in a straight line to the face", "every interface is clean and at 0 K; the search lets the outer 3 to 4 Å of each crystal mix, which for a reactive metal can take up most or all of the contact, as that may be only 11 Å thick", "the search is short and can miss the lowest arrangement, and the barriers have no image lowering or band bending", "the k-mesh is shifted to leave out the zone's centre, so states at a band's very edge aren't sampled; a negative barrier means that the Fermi level lies in the band, and its size is rough", "VASP supplied the band edges' small steps from the k-mesh to the true extrema, and the spin–orbit shift", "in choosing the cells, any more or less N than a stoichiometric face has was priced at whichever end of the semiconductor's range of chemical potentials favours it least", "the search could add or remove outer atoms, so the element that meets the contact needn't be the one that usually ends this face"], "caution": "Some of these results are doubtful; see the notes after them.", "electron_barrier_eV": 0.91, "hole_barrier_eV": 2.25, "hse06_band_gap_eV": 3.15, "interface_energy_J_per_m2": -0.62, "interface_energy_with_no_reservoir_J_per_m2": 0.45, "values_are": "means over the cells", "cells_without_a_result": 0, "barrier_standard_error_eV": 0.27, "barrier_standard_error_is": "from the 0.27 eV by which such a contact's cells usually scatter", "chemical_potentials_against_the_elements_eV": {"Ga": -0.65, "N": -0.65, "Sc": -0.75}, "cells": [{"contact_face": "(010)", "contact_strains_percent": [-0.3, -6.0], "area_angstrom2": 44.0, "formula": "Ga54N44Sc19", "electron_barrier_eV": 0.91, "hole_barrier_eV": 2.25, "interface_energy_J_per_m2": -0.62, "rough_electron_barrier_at_the_opposite_face_eV": 2.31, "depth_of_the_deepest_atom_whose_bonding_differs_from_the_bulks_angstrom": 5.2, "k_mesh": [6, 4, 1], "largest_force_eV_per_angstrom": 0.055, "relaxation_settled": true, "thickest_mixed_layer_angstrom": 2.2, "contact_atoms": 33, "contact_atoms_over_3.6_angstrom_from_the_semiconductors": 17, "structure_from_the_learned_potential": {"lattice_angstrom": [[4.783, 2.761, 0.0], [-6.377, 5.523, 0.0], [0.217, -2.465, 37.007]], "species": ["Ga", "Ga", "Ga", "Sc", "Sc", "Sc", "N", "Sc", "N", "N", "Sc", "Sc", "Ga", "N", "N", "Sc", "N", "Ga", "Ga", "N", "N", "Ga", "Ga", "Ga", "Ga", "Ga", "Ga", "Ga", "N", "N", "N", "N", "N", "Ga", "Ga", "Ga", "Ga", "Ga", "N", "N", "N", "N", "N", "Ga", "Ga", "Ga", "Ga", "Ga", "N", "N", "N", "N", "N", "Ga", "Ga", "Ga", "Ga", "Ga", "N", "N", "N", "N", "N", "Ga", "Ga", "Ga", "Ga", "Ga", "N", "N", "N", "N", "N", "Ga", "Ga", "Ga", "Ga", "Ga", "N", "N", "N", "N", "N", "Ga", "Ga", "Ga", "Ga", "Ga", "N", "N", "N", "N", "N", "Ga", "Ga", "Sc", "Sc", "Sc", "N", "Sc", "Sc", "Sc", "Ga", "Ga", "Ga", "Ga", "Ga", "Ga", "Sc", "Sc", "Sc", "Sc", "Sc", "Sc", "Ga", "Ga", "Ga"], "cartesian_positions_angstrom": [[-2.276, 3.753, -14.325], [1.452, 2.764, -14.258], [-1.16, 7.474, -14.221], [0.102, 5.142, -13.68], [-1.009, 1.433, -13.51], [-3.508, 6.01, -13.322], [-0.169, 5.016, -11.588], [0.911, 3.183, -11.48], [-0.791, 1.988, -11.598], [-3.553, 5.398, -11.262], [-1.914, 3.91, -11.18], [-0.575, 7.083, -11.26], [-1.221, 1.232, -9.872], [1.856, 3.087, -9.671], [4.65, 2.189, -9.64], [-3.525, 6.661, -9.528], [-1.332, 3.138, -9.2], [0.412, 3.7, -8.434], [-2.576, 3.563, -7.744], [0.304, 5.533, -7.608], [-2.957, 5.654, -7.608], [-1.24, 6.8, -7.891], [0.957, 1.105, -7.406], [-3.157, 5.521, -5.57], [-1.61, 2.801, -5.614], [0.062, 5.49, -5.552], [-0.025, -0.067, -5.45], [1.563, 2.793, -5.522], [-4.764, 6.439, -4.906], [-3.213, 3.714, -4.849], [-1.565, 6.386, -4.887], [3.18, 3.682, -4.909], [-0.008, 3.685, -4.868], [-4.783, 6.443, -2.917], [-3.188, 3.682, -2.917], [-1.594, 6.443, -2.917], [3.188, 3.682, -2.917], [0.0, 3.682, -2.917], [-3.188, 5.522, -2.277], [-1.594, 2.761, -2.277], [0.0, 5.522, -2.277], [0.0, 0.0, -2.277], [1.594, 2.761, -2.277], [-3.188, 5.522, -0.32], [-1.594, 2.761, -0.32], [0.0, 5.522, -0.32], [0.0, 0.0, -0.32], [1.594, 2.761, -0.32], [-4.783, 6.443, 0.32], [-3.188, 3.682, 0.32], [-1.594, 6.443, 0.32], [3.188, 3.682, 0.32], [0.0, 3.682, 0.32], [-4.783, 6.443, 2.277], [-3.188, 3.682, 2.277], [-1.594, 6.443, 2.277], [3.188, 3.682, 2.277], [0.0, 3.682, 2.277], [-3.188, 5.522, 2.917], [-1.594, 2.761, 2.917], [0.0, 5.522, 2.917], [0.0, 0.0, 2.917], [1.594, 2.761, 2.917], [-3.185, 5.522, 4.867], [-1.595, 2.768, 4.867], [0.001, 5.526, 4.864], [0.002, 0.0, 4.867], [1.593, 2.766, 4.867], [-4.779, 6.444, 5.5], [-3.192, 3.682, 5.52], [-1.592, 6.44, 5.513], [3.189, 3.688, 5.501], [-0.003, 3.688, 5.513], [3.19, 3.696, 7.443], [-4.773, 6.443, 7.442], [-1.586, 6.434, 7.461], [-0.007, 3.699, 7.462], [-3.2, 3.679, 7.47], [-1.594, 8.285, 8.063], [1.592, 2.766, 8.065], [-1.598, 2.772, 8.112], [-3.184, 5.519, 8.11], [-0.001, 5.525, 8.159], [1.581, 2.772, 9.992], [-1.597, 8.275, 9.99], [-3.164, 5.511, 10.051], [-1.597, 2.796, 10.054], [-0.003, 5.526, 10.132], [3.186, 3.682, 10.609], [-4.788, 6.447, 10.608], [-1.608, 6.484, 10.74], [0.024, 3.658, 10.742], [-3.185, 3.689, 10.798], [3.115, 3.756, 12.545], [-4.765, 6.34, 12.545], [0.118, 3.377, 12.836], [-1.814, 6.701, 12.831], [-3.051, 3.768, 12.918], [-1.296, 4.78, 13.327], [2.769, 4.024, 15.224], [-4.715, 5.888, 15.227], [-0.992, 4.956, 15.35], [-3.389, 3.562, 15.932], [0.356, 2.676, 15.928], [-2.286, 7.255, 15.936], [-1.515, 3.11, 17.574], [2.215, 2.203, 17.53], [-0.44, 6.81, 17.592], [0.89, 4.503, 18.242], [-0.177, 0.82, 18.198], [-2.846, 5.42, 18.239], [-1.499, 3.137, 20.478], [2.195, 2.185, 20.452], [-0.448, 6.803, 20.479], [0.882, 4.526, 21.111], [-0.191, 0.801, 21.105], [-2.833, 5.414, 21.174]]}, "structure_relaxed_in_r2scan": {"lattice_angstrom": [[4.783, 2.761, 0.0], [-6.377, 5.523, 0.0], [0.15, -2.718, 36.884]], "species": ["Ga", "Ga", "Ga", "Sc", "Sc", "Sc", "N", "Sc", "N", "N", "Sc", "Sc", "Ga", "N", "N", "Sc", "N", "Ga", "Ga", "N", "N", "Ga", "Ga", "Ga", "Ga", "Ga", "Ga", "Ga", "N", "N", "N", "N", "N", "Ga", "Ga", "Ga", "Ga", "Ga", "N", "N", "N", "N", "N", "Ga", "Ga", "Ga", "Ga", "Ga", "N", "N", "N", "N", "N", "Ga", "Ga", "Ga", "Ga", "Ga", "N", "N", "N", "N", "N", "Ga", "Ga", "Ga", "Ga", "Ga", "N", "N", "N", "N", "N", "Ga", "Ga", "Ga", "Ga", "Ga", "N", "N", "N", "N", "N", "Ga", "Ga", "Ga", "Ga", "Ga", "N", "N", "N", "N", "N", "Ga", "Ga", "Sc", "Sc", "Sc", "N", "Sc", "Sc", "Sc", "Ga", "Ga", "Ga", "Ga", "Ga", "Ga", "Sc", "Sc", "Sc", "Sc", "Sc", "Sc", "Ga", "Ga", "Ga"], "cartesian_positions_angstrom": [[-2.202, 4.018, -14.261], [1.552, 3.032, -14.142], [-1.132, 7.697, -14.117], [0.215, 5.383, -13.609], [-0.878, 1.727, -13.378], [-3.502, 6.272, -13.239], [-0.008, 5.265, -11.577], [1.046, 3.475, -11.214], [-0.684, 2.317, -11.493], [-3.578, 5.71, -11.244], [-1.907, 4.203, -11.263], [-0.509, 7.247, -11.148], [-1.061, 1.895, -9.6], [2.23, 3.287, -9.49], [4.938, 1.604, -9.342], [-3.485, 6.729, -9.333], [-1.772, 3.714, -9.309], [1.275, 3.436, -7.792], [-2.819, 3.494, -7.669], [0.357, 5.188, -7.463], [-3.11, 5.458, -7.55], [-1.24, 5.43, -8.39], [0.163, 0.312, -8.011], [-3.19, 5.55, -5.58], [-1.617, 2.758, -5.592], [0.025, 5.47, -5.486], [0.005, 0.003, -5.547], [1.592, 2.74, -5.482], [-4.773, 6.435, -4.868], [-3.22, 3.711, -4.845], [-1.578, 6.431, -4.91], [3.194, 3.678, -4.861], [-0.021, 3.65, -4.838], [-4.783, 6.443, -2.917], [-3.188, 3.682, -2.917], [-1.594, 6.443, -2.917], [3.188, 3.682, -2.917], [0.0, 3.682, -2.917], [-3.188, 5.522, -2.277], [-1.594, 2.761, -2.277], [0.0, 5.522, -2.277], [0.0, 0.0, -2.277], [1.594, 2.761, -2.277], [-3.188, 5.522, -0.32], [-1.594, 2.761, -0.32], [0.0, 5.522, -0.32], [0.0, 0.0, -0.32], [1.594, 2.761, -0.32], [-4.783, 6.443, 0.32], [-3.188, 3.682, 0.32], [-1.594, 6.443, 0.32], [3.188, 3.682, 0.32], [0.0, 3.682, 0.32], [-4.783, 6.443, 2.277], [-3.188, 3.682, 2.277], [-1.594, 6.443, 2.277], [3.188, 3.682, 2.277], [0.0, 3.682, 2.277], [-3.188, 5.522, 2.917], [-1.594, 2.761, 2.917], [0.0, 5.522, 2.917], [0.0, 0.0, 2.917], [1.594, 2.761, 2.917], [-3.187, 5.517, 4.863], [-1.596, 2.763, 4.863], [-0.0, 5.52, 4.861], [0.0, -0.004, 4.865], [1.592, 2.761, 4.865], [-4.779, 6.439, 5.502], [-3.193, 3.677, 5.518], [-1.593, 6.436, 5.512], [3.188, 3.684, 5.502], [-0.004, 3.683, 5.512], [3.187, 3.688, 7.444], [-4.776, 6.434, 7.444], [-1.587, 6.427, 7.46], [-0.008, 3.691, 7.46], [-3.199, 3.672, 7.468], [-1.597, 8.277, 8.062], [1.59, 2.758, 8.063], [-1.598, 2.766, 8.109], [-3.183, 5.512, 8.107], [-0.0, 5.519, 8.15], [1.581, 2.756, 9.994], [-1.603, 8.268, 9.993], [-3.168, 5.5, 10.057], [-1.6, 2.782, 10.061], [-0.008, 5.513, 10.133], [3.18, 3.671, 10.612], [-4.793, 6.434, 10.604], [-1.61, 6.472, 10.731], [0.022, 3.645, 10.734], [-3.191, 3.676, 10.794], [3.078, 3.795, 12.546], [-4.722, 6.285, 12.533], [0.107, 3.35, 12.822], [-1.818, 6.701, 12.817], [-3.052, 3.778, 12.913], [-1.259, 4.788, 13.318], [2.772, 4.032, 15.214], [-4.739, 5.899, 15.195], [-0.973, 4.968, 15.336], [-3.384, 3.58, 15.898], [0.357, 2.676, 15.926], [-2.292, 7.255, 15.922], [-1.515, 3.114, 17.547], [2.214, 2.2, 17.522], [-0.436, 6.815, 17.56], [0.897, 4.517, 18.224], [-0.177, 0.826, 18.191], [-2.846, 5.424, 18.228], [-1.499, 3.149, 20.404], [2.207, 2.186, 20.388], [-0.433, 6.81, 20.438], [0.877, 4.524, 21.07], [-0.177, 0.803, 21.065], [-2.826, 5.426, 21.148]]}}], "notes_on_the_results": {"notes": ["in its cell the two crystals have mixed, so the interface isn't abrupt: the barrier there is that of the mixed layer found, and not of the contact's own crystal and face, and the interface energy includes the heat of that reaction, as far as this thin cell and short search let it go", "the search could add or remove atoms at the chemical potentials given, as if from a reservoir, and the interface energy includes what that gained; had the two crystals been their only source, with pure elements left over, the same cells would give 0.45 J/m², or less if those elements reacted in turn"]}, "run_times": ["structure search with the learned potential PET-MAD, 5 runs (115 to 156 atoms): 657 to 980 s each on 16 vCPUs (AMD EPYC).", "r²SCAN relaxation in our DFT code (117 atoms): 330 s on 16 vCPUs (AMD EPYC).", "r²SCAN single point in our DFT code (117 atoms): 839 s on 16 vCPUs (Intel Xeon)."]}